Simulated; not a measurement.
{"formula": "Ag8Sb5As3S16", "space_group": "P1", "property": "elastic stiffness", "method": {"name": "r²SCAN, from the stresses under strains of about 1% with the atoms relaxed, at 0 K", "program": "dft", "known_error": "In our tests of r²SCAN on semiconductors and insulators without moments, the bulk modulus was typically 6% from the measured one (167 crystals), and the shear modulus 4%, mostly too high (57)."}, "notes": ["The constants are the independent ones, in Voigt's notation, with x along a and y in the plane of a and b.", "The first three moduli are a polycrystal's, as Hill's means of Reuss's and Voigt's bounds, and they give the sound speeds and the Debye temperature. The hydrostatic bulk modulus is a single crystal's, in the limit of zero pressure. The minimum conductivity is Cahill's estimate of what vibrations alone would carry in the same solid fully disordered, at high temperature, and isn't the crystal's.", "An elastically stable crystal can still have unstable vibrations.", "The values leave out spin–orbit coupling.", "The remaining notes are on the crystal's structure and ground state.", "r²SCAN puts Cu's and Ag's filled d levels too high, so such a compound's gap is typically 0.6 to 1.1 eV too narrow, and can close."], "structure": {"cell": {"a": 5.925, "b": 8.681, "c": 13.781, "alpha": 96.22, "beta": 90.15, "gamma": 89.97}, "sites": [["Ag", "1a", 0, 0, 0], ["Ag", "1a", -0.0027, 0.5038, 0.4989], ["Ag", "1a", 0.0172, 0.0853, 0.6337], ["Ag", "1a", 0.4781, 0.0478, 0.7826], ["Ag", "1a", 0.4936, 0.1515, 0.4161], ["Ag", "1a", 0.4974, 0.6488, 0.9172], ["Ag", "1a", 0.5156, 0.5546, 0.2809], ["Ag", "1a", 0.9772, 0.5914, 0.1328], ["Sb", "1a", 0.0293, 0.8597, 0.349], ["Sb", "1a", 0.4705, 0.2886, 0.067], ["Sb", "1a", 0.52, 0.4036, 0.6672], ["Sb", "1a", 0.533, 0.789, 0.5579], ["Sb", "1a", 0.9651, 0.353, 0.8495], ["As", "1a", 0.009, 0.2482, 0.2551], ["As", "1a", 0.4857, 0.8982, 0.1586], ["As", "1a", 0.9848, 0.7446, 0.7561], ["S", "1a", 0.0523, 0.1457, 0.4016], ["S", "1a", 0.0843, 0.4948, 0.3134], ["S", "1a", 0.1078, 0.3803, 0.6563], ["S", "1a", 0.118, 0.8229, 0.5335], ["S", "1a", 0.3683, 0.7568, 0.7598], ["S", "1a", 0.3762, 0.3156, 0.8785], ["S", "1a", 0.4082, 0.6517, 0.0997], ["S", "1a", 0.4409, 0.003, 0.0134], ["S", "1a", 0.5532, 0.5035, 0.505], ["S", "1a", 0.5856, 0.1355, 0.5982], ["S", "1a", 0.6163, 0.824, 0.3759], ["S", "1a", 0.6241, 0.2621, 0.259], ["S", "1a", 0.8693, 0.883, 0.1542], ["S", "1a", 0.8796, 0.3242, 0.0372], ["S", "1a", 0.9096, 0.9909, 0.8161], ["S", "1a", 0.9386, 0.6391, 0.9012]], "relaxed_in": "r²SCAN", "starting_structure": "a calculated one from the Materials Project"}, "values": {"bulk_modulus_GPa": 41.3, "shear_modulus_GPa": 19.0, "young_modulus_GPa": 49.4, "poisson_ratio": 0.3, "elastically_stable": true, "elastic_constants_GPa": {"C11": 59.9, "C12": 24.2, "C13": 28.7, "C22": 79.6, "C23": 34.0, "C33": 69.6, "C44": 20.8, "C55": 18.8, "C66": 16.5, "C14": -2.3, "C15": 0.7, "C16": 0.1, "C24": -7.1, "C25": -0.5, "C26": 0.2, "C34": -8.8, "C35": 0.8, "C36": 0.4, "C45": 0.0, "C46": -0.2, "C56": -2.0}, "density_g_per_cm3": 5.21, "hydrostatic_bulk_modulus_GPa": 40.1, "bulk_modulus_bounds_GPa": [40.1, 42.5], "shear_modulus_bounds_GPa": [18.6, 19.4], "universal_anisotropy_index": 0.26, "bulk_over_shear_modulus": 2.18, "young_moduli_along_x_y_z_GPa": [46.2, 60.3, 47.0], "linear_compressibilities_along_x_y_z_per_TPa": [10.6, 6.69, 7.57], "longitudinal_sound_speed_km_per_s": 3.58, "transverse_sound_speed_km_per_s": 1.91, "mean_sound_speed_km_per_s": 2.13, "debye_temperature_K": 227, "minimum_lattice_thermal_conductivity_W_per_m_K": 0.52}, "ground_state": {"method": "r²SCAN", "program": "dft", "energy_above_hull_meV_per_atom": 11, "magnetic_order": "none"}, "run_times": {"this_property": ["r²SCAN relaxation in a fixed cell for the elastic constants, 13 runs (32 atoms, 30 k-points): from 39 s (5 steps) to 6.8 min (8 steps) on 16 vCPUs, summing to 26 min."]}}